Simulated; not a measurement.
{"formula": "NiSbAs", "space_group": "Pmn2_1", "property": "relaxed structure and formation energy", "method": {"name": "r²SCAN", "program": "dft", "known_error": "On compounds other than oxides and halides in our tests, it missed measured formation enthalpies by 0.06 eV per atom and volumes by 1.6% on average. Its competing phases and elements may have used any of our builds. Put on one zero, their energies agreed within 0.13 meV per atom in nine of ten, but about one magnetic run in fifty ended in another state."}, "notes": ["A learned potential took the relaxation's first steps, and DFT finished it. No distortion of lower symmetry was looked for, except any that an order of spins or orbitals brings, so the crystal may be unstable against one.", "The values with spin–orbit coupling rest on a further run, with no atom moved. All the others leave it out.", "The hull is built from a list of measured and predicted phases of these elements, in the same method. Most of those were relaxed by a learned potential and then loosely by DFT, which in a few left the potential's cell as it was.", "In our tests the cohesive energies of 22 transition metals missed by 0.4 eV per atom on average, and a compound carries its elements' errors in proportion.", "The states at the Fermi level are averaged over about 0.1 eV."], "structure": {"cell": {"a": 3.714, "b": 6.039, "c": 4.986}, "sites": [["Ni", "2a", 0, 0.2324, 0], ["Sb", "2a", 0, 0.6218, 0.1961], ["As", "2a", 0, 0.8906, 0.7718]], "relaxed_in": "r²SCAN", "before_relaxation": {"source": "a calculated one from the Open Quantum Materials Database", "space_group": "Pmn2_1", "cell": {"a": 3.721, "b": 6.098, "c": 5.011}, "sites": [["Ni", "2a", 0, 0.2319, 0], ["Sb", "2a", 0, 0.6196, 0.1942], ["As", "2a", 0, 0.8929, 0.7691]]}}, "values": {"formation_energy_eV_per_atom": -0.22, "energy_above_hull_meV_per_atom": 16, "cohesive_energy_eV_per_atom": 3.58, "band_gap_eV": 0.0, "states_at_fermi_level_per_eV_per_atom": 0.42, "unenhanced_sommerfeld_coefficient_mJ_per_K2_per_mol_of_atoms": 0.98, "density_g_per_cm3": 7.58, "volume_Å3_per_atom": 18.64, "magnetic_order": "none", "formation_energy_with_spin_orbit_eV_per_atom": -0.218, "band_gap_with_spin_orbit_eV": 0.0, "states_at_fermi_level_with_spin_orbit_per_eV_per_atom": 0.41, "dimensions_of_bonding": 3, "is_polar": true, "nearest_neighbours_Å": {"Ni–As": 2.36, "Ni–Sb": 2.55}, "neighbours": {"Ni": "3 As (1 at 2.36 and 2 at 2.42 Å) and 3 Sb at 2.55 Å", "Sb": "3 Ni at 2.55 Å and 1 As at 2.67 Å [1 more As at 3.30 Å]", "As": "3 Ni (1 at 2.36 and 2 at 2.42 Å) and 1 Sb at 2.67 Å"}, "shortest_distances_of_other_pairs_Å": {"Sb–Sb": 3.44, "Ni–Ni": 3.71}, "lowest_mixture_of_other_formulas": [{"formula": "NiAs2", "space_group": "Pnnm", "share_of_atoms": 0.5, "formation_energy_eV_per_atom": -0.28, "structure_is_from": "the Materials Project"}, {"formula": "NiSb2", "space_group": "Pnnm", "share_of_atoms": 0.5, "formation_energy_eV_per_atom": -0.193, "structure_is_from": "the Materials Project"}], "energy_above_that_mixture_meV_per_atom": 16}, "notes_on_the_results": {"notes": ["Through its 3 As, Ni shares corners with 6 Ni (Ni–As–Ni 100 to 123°). That count leaves out Sb.", "The formation energy is relative to ferromagnetic fcc Ni, rhombohedral Sb and black As (not its usual form).", "Another structure of this formula, one from Alexandria in space group Pmn2_1 too but with its atoms arranged differently, lies 5 meV per atom below the crystal. That structure has a formation energy of −0.225 eV per atom and 18.6 Å³ per atom, and is listed with 6 atoms in its primitive cell. On its own mesh of k-points, that structure's gap is zero in r²SCAN.", "No lower state came from starting with parallel spins."]}, "run_times": {"relaxation_and_ground_state": ["The learned potential PET-OMat, first guess at the structure, which DFT may not use (6 atoms): 12 s on 4 vCPUs (AMD EPYC).", "r²SCAN single point, 5 runs (6 atoms): from 10 s (280 k-points, light settings) to 23 s (756 k-points) on 4 vCPUs (AMD EPYC), summing to 86 s.", "r²SCAN relaxation (6 atoms, 300 k-points, 5 steps): 24 s on 4 vCPUs (AMD EPYC).", "r²SCAN single point with band energies (6 atoms, 400 k-points, bands at 338 k-points): 15 s on 16 vCPUs (AMD EPYC).", "r²SCAN single point with density of states (6 atoms, 192 k-points, 1,536-point k-mesh for the density of states): 22 s on 4 vCPUs (AMD EPYC).", "r²SCAN+SOC single point with density of states (6 atoms, 192 k-points, 1,536-point k-mesh for the density of states): 30 s on 16 vCPUs (AMD EPYC).", "Together these used 22 vCPU-minutes."]}}